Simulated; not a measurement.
{"series": "on α-cristobalite SiO₂(101) with 4.9 single silanols per nm²: first M(EtCp)₂ binds at O–H and loses EtCp as EtCpH; and in this step H₂O replaces the grafted group's EtCp with OH, releasing EtCpH", "what_changes": "the central atom M", "about": "These values are gathered from the members' own records, and the series may have further members that aren't given here. A pair of members is compared in the methods that have both. The methods disagree on it if two put it in opposite orders, each by more than any stated margin, and it's otherwise too close to tell if one is within that margin. Signs are counted likewise. A percentage is null where the mean size is within the margin. Agreement between methods doesn't show that they're right.", "quantities": [{"quantity": "the barrier from the lowest earlier minimum on the surface to the saddle, in eV", "methods_and_checks": ["Plane-wave PAW DFT on slabs in the DFT code, with no zero-point terms. A learned potential proposed the structures, r²SCAN+rVV10 converged them, and any other method is a single point on those. This sort of step missed our check against measurements. Against 4 measured apparent activation energies, of silanes with silica's OH and of water with Al–CH₃, with zero-point terms added, r²SCAN+rVV10 was off by 0.27 eV on average (31% of their mean size), and too low in 2. On the same structures the error was 0.26 eV (30%) in HSE06-D3(BJ), 0.28 eV (33%) in rev-vdW-DF2, 0.48 eV (56%) in RPBE. Of 5 differences over 0.3 eV between those cases, r²SCAN+rVV10 had the right sign in 3, and was off by 0.45 eV (55%) on average. One reference was measured in supercritical CO₂, and one is our slope through two measured rates. No barrier of a metal precursor, or on a nitride, was checked. As a rough test of energies, one molecule's ligand exchanges in r²SCAN+rVV10 released this share of a whole cycle's measured heat, which includes the film's condensation: 72% for Al₂O₃. RPBE has no dispersion term, so can put a state that dispersion binds, as it does a large adsorbed molecule, far too high. The methods' agreement is therefore also counted without it."], "members": [{"member": "Co", "note": "Its own record lists a doubt.", "r²SCAN+rVV10": 1.0, "HSE06-D3(BJ)": 0.68, "rev-vdW-DF2": 1.56, "RPBE": 1.19, "ωB97M-V": 0.89}, {"member": "Mn", "r²SCAN+rVV10": 0.65, "HSE06-D3(BJ)": 0.7, "rev-vdW-DF2": 0.59, "RPBE": 0.36, "ωB97M-V": 0.92}, {"member": "Ni", "note": "Its own record lists a doubt.", "r²SCAN+rVV10": 1.17, "HSE06-D3(BJ)": 1.22, "rev-vdW-DF2": 1.39, "RPBE": 1.23, "ωB97M-V": 1.36}], "agreement": {"margin": 0.03, "all methods but RPBE": {"on_each_member's_sign": {"agree": 3, "disagree": 0}, "on_each_pair's_order": {"agree": 1, "disagree": 1, "too_close_to_tell": 1}}, "all methods": {"on_each_member's_sign": {"agree": 3, "disagree": 0}, "on_each_pair's_order": {"agree": 1, "disagree": 1, "too_close_to_tell": 1}}, "HSE06-D3(BJ) against r²SCAN+rVV10": {"on_each_member's_sign": {"agree": 3, "disagree": 0}, "on_each_pair's_order": {"agree": 2, "disagree": 0, "too_close_to_tell": 1}, "mean_difference": -0.0733, "mean_absolute_difference_as_percent_of_the_mean_size": 14.9, "mean_absolute_difference_in_changes_between_members_as_percent_of_their_mean_size": 71.2}, "rev-vdW-DF2 against r²SCAN+rVV10": {"on_each_member's_sign": {"agree": 3, "disagree": 0}, "on_each_pair's_order": {"agree": 2, "disagree": 1}, "mean_difference": 0.24, "mean_absolute_difference_as_percent_of_the_mean_size": 29.8, "mean_absolute_difference_in_changes_between_members_as_percent_of_their_mean_size": 119.2}, "ωB97M-V against r²SCAN+rVV10": {"on_each_member's_sign": {"agree": 3, "disagree": 0}, "on_each_pair's_order": {"agree": 2, "disagree": 0, "too_close_to_tell": 1}, "mean_difference": 0.117, "mean_absolute_difference_as_percent_of_the_mean_size": 20.2, "mean_absolute_difference_in_changes_between_members_as_percent_of_their_mean_size": 73.1}, "RPBE against r²SCAN+rVV10": {"on_each_member's_sign": {"agree": 3, "disagree": 0}, "on_each_pair's_order": {"agree": 3, "disagree": 0}, "mean_difference": -0.0133, "mean_absolute_difference_as_percent_of_the_mean_size": 19.1, "mean_absolute_difference_in_changes_between_members_as_percent_of_their_mean_size": 92.3}}}, {"quantity": "the largest rise on the whole way from the reactants to the products, any desorption included, in eV", "methods_and_checks": ["Plane-wave PAW DFT on slabs in the DFT code, with no zero-point terms. A learned potential proposed the structures, r²SCAN+rVV10 converged them, and any other method is a single point on those. This sort of step missed our check against measurements. Against 4 measured apparent activation energies, of silanes with silica's OH and of water with Al–CH₃, with zero-point terms added, r²SCAN+rVV10 was off by 0.27 eV on average (31% of their mean size), and too low in 2. On the same structures the error was 0.26 eV (30%) in HSE06-D3(BJ), 0.28 eV (33%) in rev-vdW-DF2, 0.48 eV (56%) in RPBE. Of 5 differences over 0.3 eV between those cases, r²SCAN+rVV10 had the right sign in 3, and was off by 0.45 eV (55%) on average. One reference was measured in supercritical CO₂, and one is our slope through two measured rates. No barrier of a metal precursor, or on a nitride, was checked. As a rough test of energies, one molecule's ligand exchanges in r²SCAN+rVV10 released this share of a whole cycle's measured heat, which includes the film's condensation: 72% for Al₂O₃. RPBE has no dispersion term, so can put a state that dispersion binds, as it does a large adsorbed molecule, far too high. The methods' agreement is therefore also counted without it."], "members": [{"member": "Co", "note": "Its own record lists a doubt.", "r²SCAN+rVV10": 1.58, "HSE06-D3(BJ)": 1.14, "rev-vdW-DF2": 2.02, "RPBE": 1.19, "ωB97M-V": 1.25}, {"member": "Mn", "r²SCAN+rVV10": 0.89, "HSE06-D3(BJ)": 0.91, "rev-vdW-DF2": 0.7, "RPBE": 0.36, "ωB97M-V": 1.0}, {"member": "Ni", "note": "Its own record lists a doubt.", "r²SCAN+rVV10": 1.75, "HSE06-D3(BJ)": 1.62, "rev-vdW-DF2": 1.79, "RPBE": 1.23, "ωB97M-V": 1.64}], "agreement": {"margin": 0.03, "all methods but RPBE": {"on_each_member's_sign": {"agree": 3, "disagree": 0}, "on_each_pair's_order": {"agree": 2, "disagree": 1}}, "all methods": {"on_each_member's_sign": {"agree": 3, "disagree": 0}, "on_each_pair's_order": {"agree": 2, "disagree": 1}}, "HSE06-D3(BJ) against r²SCAN+rVV10": {"on_each_member's_sign": {"agree": 3, "disagree": 0}, "on_each_pair's_order": {"agree": 3, "disagree": 0}, "mean_difference": -0.183, "mean_absolute_difference_as_percent_of_the_mean_size": 14.0, "mean_absolute_difference_in_changes_between_members_as_percent_of_their_mean_size": 53.5}, "rev-vdW-DF2 against r²SCAN+rVV10": {"on_each_member's_sign": {"agree": 3, "disagree": 0}, "on_each_pair's_order": {"agree": 2, "disagree": 1}, "mean_difference": 0.0967, "mean_absolute_difference_as_percent_of_the_mean_size": 15.9, "mean_absolute_difference_in_changes_between_members_as_percent_of_their_mean_size": 73.3}, "ωB97M-V against r²SCAN+rVV10": {"on_each_member's_sign": {"agree": 3, "disagree": 0}, "on_each_pair's_order": {"agree": 3, "disagree": 0}, "mean_difference": -0.11, "mean_absolute_difference_as_percent_of_the_mean_size": 13.0, "mean_absolute_difference_in_changes_between_members_as_percent_of_their_mean_size": 51.2}, "RPBE against r²SCAN+rVV10": {"on_each_member's_sign": {"agree": 3, "disagree": 0}, "on_each_pair's_order": {"agree": 3, "disagree": 0}, "mean_difference": -0.48, "mean_absolute_difference_as_percent_of_the_mean_size": 34.1, "mean_absolute_difference_in_changes_between_members_as_percent_of_their_mean_size": 16.3}}}, {"quantity": "the saddle's energy from the gas, in eV", "methods_and_checks": ["Plane-wave PAW DFT on slabs in the DFT code, with no zero-point terms. A learned potential proposed the structures, r²SCAN+rVV10 converged them, and any other method is a single point on those. This sort of step missed our check against measurements. Against 4 measured apparent activation energies, of silanes with silica's OH and of water with Al–CH₃, with zero-point terms added, r²SCAN+rVV10 was off by 0.27 eV on average (31% of their mean size), and too low in 2. On the same structures the error was 0.26 eV (30%) in HSE06-D3(BJ), 0.28 eV (33%) in rev-vdW-DF2, 0.48 eV (56%) in RPBE. Of 5 differences over 0.3 eV between those cases, r²SCAN+rVV10 had the right sign in 3, and was off by 0.45 eV (55%) on average. One reference was measured in supercritical CO₂, and one is our slope through two measured rates. No barrier of a metal precursor, or on a nitride, was checked. As a rough test of energies, one molecule's ligand exchanges in r²SCAN+rVV10 released this share of a whole cycle's measured heat, which includes the film's condensation: 72% for Al₂O₃. RPBE has no dispersion term, so can put a state that dispersion binds, as it does a large adsorbed molecule, far too high. The methods' agreement is therefore also counted without it."], "members": [{"member": "Co", "note": "Its own record lists a doubt.", "r²SCAN+rVV10": 0.18, "HSE06-D3(BJ)": 0.27, "rev-vdW-DF2": 0.32, "RPBE": 0.52, "ωB97M-V": 0.42}, {"member": "Mn", "r²SCAN+rVV10": -0.14, "HSE06-D3(BJ)": -0.02, "rev-vdW-DF2": -0.05, "RPBE": 0.17, "ωB97M-V": 0.12}, {"member": "Ni", "note": "Its own record lists a doubt.", "r²SCAN+rVV10": 0.32, "HSE06-D3(BJ)": 0.43, "rev-vdW-DF2": 0.64, "RPBE": 0.79, "ωB97M-V": 0.59}], "agreement": {"margin": 0.03, "all methods but RPBE": {"on_each_member's_sign": {"agree": 2, "disagree": 1}, "on_each_pair's_order": {"agree": 3, "disagree": 0}}, "all methods": {"on_each_member's_sign": {"agree": 2, "disagree": 1}, "on_each_pair's_order": {"agree": 3, "disagree": 0}}, "HSE06-D3(BJ) against r²SCAN+rVV10": {"on_each_member's_sign": {"agree": 2, "disagree": 0, "too_close_to_tell": 1}, "on_each_pair's_order": {"agree": 3, "disagree": 0}, "mean_difference": 0.107, "mean_absolute_difference_as_percent_of_the_mean_size": 50.0, "mean_absolute_difference_in_changes_between_members_as_percent_of_their_mean_size": 6.5}, "rev-vdW-DF2 against r²SCAN+rVV10": {"on_each_member's_sign": {"agree": 3, "disagree": 0}, "on_each_pair's_order": {"agree": 3, "disagree": 0}, "mean_difference": 0.183, "mean_absolute_difference_as_percent_of_the_mean_size": 85.9, "mean_absolute_difference_in_changes_between_members_as_percent_of_their_mean_size": 50.0}, "ωB97M-V against r²SCAN+rVV10": {"on_each_member's_sign": {"agree": 2, "disagree": 1}, "on_each_pair's_order": {"agree": 3, "disagree": 0}, "mean_difference": 0.257, "mean_absolute_difference_as_percent_of_the_mean_size": 120.3, "mean_absolute_difference_in_changes_between_members_as_percent_of_their_mean_size": 6.5}, "RPBE against r²SCAN+rVV10": {"on_each_member's_sign": {"agree": 2, "disagree": 1}, "on_each_pair's_order": {"agree": 3, "disagree": 0}, "mean_difference": 0.373, "mean_absolute_difference_as_percent_of_the_mean_size": 175.0, "mean_absolute_difference_in_changes_between_members_as_percent_of_their_mean_size": 34.8}}}, {"quantity": "the adsorption energy, in eV", "methods_and_checks": ["Plane-wave PAW DFT on slabs in the DFT code, with no zero-point terms. A learned potential proposed the structures, r²SCAN+rVV10 converged them, and any other method is a single point on those. This sort of step missed our check against measurements. Against 4 measured apparent activation energies, of silanes with silica's OH and of water with Al–CH₃, with zero-point terms added, r²SCAN+rVV10 was off by 0.27 eV on average (31% of their mean size), and too low in 2. On the same structures the error was 0.26 eV (30%) in HSE06-D3(BJ), 0.28 eV (33%) in rev-vdW-DF2, 0.48 eV (56%) in RPBE. Of 5 differences over 0.3 eV between those cases, r²SCAN+rVV10 had the right sign in 3, and was off by 0.45 eV (55%) on average. One reference was measured in supercritical CO₂, and one is our slope through two measured rates. No barrier of a metal precursor, or on a nitride, was checked. As a rough test of energies, one molecule's ligand exchanges in r²SCAN+rVV10 released this share of a whole cycle's measured heat, which includes the film's condensation: 72% for Al₂O₃. RPBE has no dispersion term, so can put a state that dispersion binds, as it does a large adsorbed molecule, far too high. The methods' agreement is therefore also counted without it."], "members": [{"member": "Co", "note": "Its own record lists a doubt.", "r²SCAN+rVV10": -0.82, "HSE06-D3(BJ)": -0.41, "rev-vdW-DF2": -1.24, "RPBE": -0.67, "ωB97M-V": -0.47}, {"member": "Mn", "r²SCAN+rVV10": -0.79, "HSE06-D3(BJ)": -0.72, "rev-vdW-DF2": -0.64, "RPBE": -0.19, "ωB97M-V": -0.8}, {"member": "Ni", "note": "Its own record lists a doubt.", "r²SCAN+rVV10": -0.85, "HSE06-D3(BJ)": -0.79, "rev-vdW-DF2": -0.75, "RPBE": -0.44, "ωB97M-V": -0.77}], "agreement": {"margin": 0.03, "all methods but RPBE": {"on_each_member's_sign": {"agree": 3, "disagree": 0}, "on_each_pair's_order": {"agree": 0, "disagree": 2, "too_close_to_tell": 1}}, "all methods": {"on_each_member's_sign": {"agree": 3, "disagree": 0}, "on_each_pair's_order": {"agree": 0, "disagree": 2, "too_close_to_tell": 1}}, "HSE06-D3(BJ) against r²SCAN+rVV10": {"on_each_member's_sign": {"agree": 3, "disagree": 0}, "on_each_pair's_order": {"agree": 1, "disagree": 0, "too_close_to_tell": 2}, "mean_difference": 0.18, "mean_absolute_difference_as_percent_of_the_mean_size": 22.0, "mean_absolute_difference_in_changes_between_members_as_percent_of_their_mean_size": 583.3}, "rev-vdW-DF2 against r²SCAN+rVV10": {"on_each_member's_sign": {"agree": 3, "disagree": 0}, "on_each_pair's_order": {"agree": 1, "disagree": 0, "too_close_to_tell": 2}, "mean_difference": -0.0567, "mean_absolute_difference_as_percent_of_the_mean_size": 27.2, "mean_absolute_difference_in_changes_between_members_as_percent_of_their_mean_size": 950.0}, "ωB97M-V against r²SCAN+rVV10": {"on_each_member's_sign": {"agree": 3, "disagree": 0}, "on_each_pair's_order": {"agree": 0, "disagree": 0, "too_close_to_tell": 3}, "mean_difference": 0.14, "mean_absolute_difference_as_percent_of_the_mean_size": 17.9, "mean_absolute_difference_in_changes_between_members_as_percent_of_their_mean_size": 600.0}, "RPBE against r²SCAN+rVV10": {"on_each_member's_sign": {"agree": 3, "disagree": 0}, "on_each_pair's_order": {"agree": 1, "disagree": 0, "too_close_to_tell": 2}, "mean_difference": 0.387, "mean_absolute_difference_as_percent_of_the_mean_size": 47.2, "mean_absolute_difference_in_changes_between_members_as_percent_of_their_mean_size": 750.0}}}, {"quantity": "the reaction energy, in eV", "methods_and_checks": ["Plane-wave PAW DFT on slabs in the DFT code, with no zero-point terms. A learned potential proposed the structures, r²SCAN+rVV10 converged them, and any other method is a single point on those. This sort of step missed our check against measurements. Against 4 measured apparent activation energies, of silanes with silica's OH and of water with Al–CH₃, with zero-point terms added, r²SCAN+rVV10 was off by 0.27 eV on average (31% of their mean size), and too low in 2. On the same structures the error was 0.26 eV (30%) in HSE06-D3(BJ), 0.28 eV (33%) in rev-vdW-DF2, 0.48 eV (56%) in RPBE. Of 5 differences over 0.3 eV between those cases, r²SCAN+rVV10 had the right sign in 3, and was off by 0.45 eV (55%) on average. One reference was measured in supercritical CO₂, and one is our slope through two measured rates. No barrier of a metal precursor, or on a nitride, was checked. As a rough test of energies, one molecule's ligand exchanges in r²SCAN+rVV10 released this share of a whole cycle's measured heat, which includes the film's condensation: 72% for Al₂O₃. RPBE has no dispersion term, so can put a state that dispersion binds, as it does a large adsorbed molecule, far too high. The methods' agreement is therefore also counted without it."], "members": [{"member": "Co", "note": "Its own record lists a doubt.", "r²SCAN+rVV10": 0.76, "HSE06-D3(BJ)": 0.73, "rev-vdW-DF2": 0.77, "RPBE": 0.25, "ωB97M-V": 0.77}, {"member": "Mn", "r²SCAN+rVV10": 0.1, "HSE06-D3(BJ)": 0.19, "rev-vdW-DF2": 0.06, "RPBE": -0.37, "ωB97M-V": 0.2}, {"member": "Ni", "note": "Its own record lists a doubt.", "r²SCAN+rVV10": 0.79, "HSE06-D3(BJ)": 0.71, "rev-vdW-DF2": 0.93, "RPBE": 0.29, "ωB97M-V": 0.74}], "agreement": {"margin": 0.03, "all methods but RPBE": {"on_each_member's_sign": {"agree": 3, "disagree": 0}, "on_each_pair's_order": {"agree": 2, "disagree": 0, "too_close_to_tell": 1}}, "all methods": {"on_each_member's_sign": {"agree": 2, "disagree": 1}, "on_each_pair's_order": {"agree": 2, "disagree": 0, "too_close_to_tell": 1}}, "HSE06-D3(BJ) against r²SCAN+rVV10": {"on_each_member's_sign": {"agree": 3, "disagree": 0}, "on_each_pair's_order": {"agree": 2, "disagree": 0, "too_close_to_tell": 1}, "mean_difference": -0.00667, "mean_absolute_difference_as_percent_of_the_mean_size": 12.1, "mean_absolute_difference_in_changes_between_members_as_percent_of_their_mean_size": 24.6}, "rev-vdW-DF2 against r²SCAN+rVV10": {"on_each_member's_sign": {"agree": 3, "disagree": 0}, "on_each_pair's_order": {"agree": 2, "disagree": 0, "too_close_to_tell": 1}, "mean_difference": 0.0367, "mean_absolute_difference_as_percent_of_the_mean_size": 11.5, "mean_absolute_difference_in_changes_between_members_as_percent_of_their_mean_size": 26.1}, "ωB97M-V against r²SCAN+rVV10": {"on_each_member's_sign": {"agree": 3, "disagree": 0}, "on_each_pair's_order": {"agree": 2, "disagree": 0, "too_close_to_tell": 1}, "mean_difference": 0.02, "mean_absolute_difference_as_percent_of_the_mean_size": 9.7, "mean_absolute_difference_in_changes_between_members_as_percent_of_their_mean_size": 21.7}, "RPBE against r²SCAN+rVV10": {"on_each_member's_sign": {"agree": 2, "disagree": 1}, "on_each_pair's_order": {"agree": 2, "disagree": 0, "too_close_to_tell": 1}, "mean_difference": -0.493, "mean_absolute_difference_as_percent_of_the_mean_size": 89.7, "mean_absolute_difference_in_changes_between_members_as_percent_of_their_mean_size": 5.8}}}]}